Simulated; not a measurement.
{"formula": "Zr5Al3C", "space_group": "P6_3/mcm", "property": "surface energy and work function", "of": {"face": "(0 0 0 1)", "termination": "half a plane of Zr2C, with Zr3Al3 at 1.41 Å beneath it as cut"}, "method": {"name": "r²SCAN on a slab", "program": "dft", "known_error": "In our r²SCAN tests, work functions were 0.2 eV too low on average and up to 0.7 (37 faces of 16 crystals), and five elements' mean surface energies within 21% of measurement; compounds' are untested."}, "notes": ["The surface stress is rough: in our test on one face of a metal, it went from 0.8 to 1.9 N/m with the mesh and the thickness.", "The cut leaves half of one plane on each side, and a face that ends in a whole plane can have very different values.", "The cut breaks 23.4 Zr–Zr (2.82 to 3.61 Å), 20.1 Zr–Al (2.90 to 3.19 Å), 5.0 Al–Al (3.27 Å) and 5.0 Zr–C (2.33 Å) bonds per nm², for the two new faces together.", "The slab is bare and stoichiometric. A learned potential (PET-OMat) chose its cut and starting positions, from which r²SCAN relaxed it, with its middle held. A reconstruction may have been missed, and no other thickness was tried."], "caution": "Some of these results are doubtful; see the notes after them.", "structure": {"cell": {"a": 8.306, "c": 5.646}, "sites": [["Zr", "4d", "1/3", "2/3", 0], ["Zr", "6g", 0.2232, 0, 0.25], ["Al", "6g", 0.5989, 0, 0.25], ["C", "2b", 0, 0, 0]], "relaxed_in": "r²SCAN", "starting_structure": "a calculated one from the Materials Project", "slab": {"atoms": 72, "thickness_A": 11.3, "surface_cell": {"a": 8.31, "b": 14.39, "gamma": 90.0}}}, "values": {"surface_energy_J_per_m2": 1.93, "work_function_eV": 3.46, "tensile_surface_stress_averaged_over_directions_N_per_m": 0.4, "outer_atoms_move_out_from_slab_middle_A": {"Zr": -0.07, "C": -1.06}}, "ground_state": {"method": "r²SCAN", "program": "dft", "energy_above_hull_meV_per_atom": 61, "magnetic_order": "none"}, "notes_on_the_results": {"notes": ["Relaxing forms new C–C bonds of 1.59 Å.", "It moves C atoms by up to 1.1 Å, so the values are of a face that has rearranged, and may no longer end as it was cut.", "Another cut of this face gives 1.98 J/m², as the mean of its two sides.", "Another cut of this face gives 1.89 J/m², as the mean of its two sides."]}, "run_times": {"this_property": ["The learned potential PET-OMat, first guess at the structure, which DFT may not use (18 atoms): 10 s on 4 vCPUs (AMD EPYC).", "The learned potential PET-OMat, screening and relaxations of candidate slabs, 3 runs (at most 112 atoms): from 82 s (1 face) to 4.0 min (12 faces) on 16 vCPUs (AMD EPYC), summing to 8.4 min.", "r²SCAN relaxation in a fixed cell, 7 runs (cell with vacuum): from 62 s (36 atoms, 35 k-points, 3 steps) to 2.3 h (108 atoms, 12 k-points, 9 steps) on 16 vCPUs, summing to 4.2 h.", "r²SCAN single point, 12 runs: from 8 s (18 atoms, 588 k-points) to 22 min (108 atoms, 21 k-points, cell with vacuum) on 16 vCPUs, summing to 40 min.", "r²SCAN single point (108 atoms, 24 k-points, cell with vacuum): 7.8 min on 32 vCPUs (AMD EPYC).", "Together these used 84 vCPU-hours.", "These runs were for 7 cuts of its faces together."]}}